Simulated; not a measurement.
{"formula": "SrCrO4", "space_group": "P2_1/c", "property": "electronic permittivity and Born charges", "method": {"name": "HSE06 perturbation theory, with the ions held, on the structure from r²SCAN", "program": "dft", "known_error": "In our tests of HSE06 on 19 crystals without moments, the electronic permittivity was typically 2% from the measured one, and at worst 35% too low."}, "notes": ["The indices and the reflectance, at normal incidence, hold well below the gap and above the vibrations, and the polarisability is by Clausius and Mossotti's relation. A single permittivity is a mean over directions, and the single index and the reflectance follow from the mean electronic permittivity. The principal indices are listed lowest first, and the birefringence is their spread.", "Tensors have x along a and y in the plane of a and b, and a Born tensor is that of the atom at its site's listed position, with a row for each direction of the field. An element's sites are numbered in the structure's order.", "The structure's stability wasn't tested in HSE06.", "The remaining notes are on the crystal's structure and ground state.", "In a chromate or an alkali metal's vanadate, the gap in r²SCAN can be too wide, as four were by 15 to 23% in our tests."], "values": {"electronic_permittivity": 3.25, "refractive_index": 1.8, "principal_refractive_indices": [1.775, 1.786, 1.846], "birefringence": 0.071, "reflectance_below_the_gap": 0.082, "electronic_polarisability_Å3_per_formula_unit": 8.79, "electronic_permittivity_tensor": [[3.41, 0, 0], [0, 3.19, 0], [0, 0, 3.15]], "born_charges_e": [{"site": "Sr", "mean": 2.84, "tensor": [[3.02, 0.44, 0.03], [-0.03, 2.77, -0.1], [-0.01, -0.28, 2.72]]}, {"site": "Cr", "mean": 3.26, "tensor": [[3.56, -0.26, -0.01], [-0.02, 3.17, 0.09], [-0.01, 0.04, 3.07]]}, {"site": "O1", "mean": -1.63, "tensor": [[-1.55, -1.06, -0.42], [-0.99, -2.16, -0.49], [-0.35, -0.39, -1.2]]}, {"site": "O2", "mean": -1.52, "tensor": [[-1.77, -0.85, 0.29], [-1.03, -2.05, 0.32], [0.29, 0.43, -0.74]]}, {"site": "O3", "mean": -1.47, "tensor": [[-1.66, 0.52, 1.0], [0.41, -0.95, -0.62], [0.97, -0.49, -1.81]]}, {"site": "O4", "mean": -1.47, "tensor": [[-1.6, 0.29, -0.89], [0.4, -0.78, 0.54], [-0.89, 0.51, -2.04]]}]}, "measured": ["Measured: refractive index 2.01."], "structure": {"cell": {"a": 6.734, "b": 7.392, "c": 8.595, "beta": 126.57}, "sites": [["Sr", "4e", 0.1709, 0.1578, 0.2731], ["Cr", "4e", 0.3119, 0.6652, 0.1971], ["O", "4e", 0.1199, 0.6618, 0.6197], ["O", "4e", 0.2003, 0.5046, 0.2568], ["O", "4e", 0.33, 0.6019, 0.0238], ["O", "4e", 0.4071, 0.2202, 0.1217]], "relaxed_in": "r²SCAN", "starting_structure": "a measured one from the Crystallography Open Database"}, "ground_state": {"method": "r²SCAN", "program": "dft", "energy_above_hull_meV_per_atom": 0, "magnetic_order": "none"}, "run_times": {"this_property": ["HSE06 single point (24 atoms, 8 k-points): 16 s on 16 vCPUs (AMD EPYC).", "HSE06 DFPT permittivity and Born charges with their ground state (24 atoms, 8 k-points): 7.2 min on 16 vCPUs (AMD EPYC).", "Together these used 2.0 vCPU-hours."]}}